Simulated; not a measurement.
{"formula": "TlCuZrTeS2", "space_group": "Cmcm", "property": "Bader charges", "method": {"name": "r²SCAN+rVV10, with Bader's analysis of the density", "program": "our DFT code", "known_error": "In our tests on over 100 crystals, our DFT code's and VASP's mean charges of an element differed by 0.01 e in the median, and by about 0.3 e at most, in perchlorates, where our DFT code's match a calculation with all the electrons."}, "notes": ["A Bader charge is not an oxidation state: in a salt it's usually smaller, and in an alloy it also counts how the atoms share the space.", "Our own script averages the atoms' charges, and gives any maximum of the density on a bond between two like atoms of a non-metal or metalloid to those atoms.", "Electrons between the atoms, as in an electride, count as an atom's unless the density has a maximum there.", "The values leave out spin–orbit coupling.", "The remaining notes are on the crystal's structure and ground state.", "r²SCAN+rVV10 puts Cu's and Ag's filled d levels too high, so such a compound's gap is typically 0.6 to 1.1 eV too narrow, and can close."], "values": {"mean_charges_e": {"Tl": 0.63, "Cu": 0.29, "Zr": 2.03, "Te": -0.75, "S": -1.1}, "mean_basin_volumes_Å3": {"Tl": 30.8, "Cu": 13.3, "Zr": 13.3, "Te": 34.7, "S": 28.5}}, "structure": {"cell": {"a": 3.801, "b": 15.16, "c": 10.348}, "sites": [["Tl", "4c", 0, 0.2197, 0.25], ["Cu", "4c", 0, 0.5266, 0.25], ["Zr", "4a", 0, 0, 0], ["Te", "4c", 0, 0.9098, 0.25], ["S", "8f", 0, 0.3924, 0.5651]], "relaxed_in": "r²SCAN+rVV10", "starting_structure": "a calculated one from the Open Quantum Materials Database"}, "ground_state": {"method": "r²SCAN+rVV10", "program": "our DFT code", "energy_above_hull_meV_per_atom": 48, "magnetic_order": "none"}, "run_times": {"this_property": ["Our DFT code, r²SCAN+rVV10 single point with Bader charges (12 atoms, 320 k-points): 24 s on 16 vCPUs (Intel Xeon)."]}}